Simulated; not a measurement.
{"molecule": "Hf(EtCp)(NMe2)", "what": "How (dimethylamido)(ethylcyclopentadienyl)hafnium ionises, takes up an electron and breaks into ions, in the gas", "formula": "C9H15HfN", "ligands": {"EtCp": "ethylcyclopentadienyl", "NMe2": "dimethylamido"}, "about": "Each species is calculated as one molecule in vacuum, in its lowest form found. Molecules are chosen to fill series, and some have never been made.", "series": ["The ions of Hf(NMe2)X, in the gas", "The ions of Hf(EtCp)(NMe2)ₙ, in the gas", "Ions by the loss of X from Hf(NMe2)X, in the gas", "Ions by the loss of EtCp from Hf(EtCp)(NMe2)ₙ, in the gas", "Ions by the loss of NMe2 from Hf(NMe2)X, in the gas", "Ions by the loss of NMe2 from Hf(EtCp)(NMe2)ₙ, in the gas"], "method": {"program": "PySCF 2.15.1, with density fitting. Our own code converges most of its orbitals, by direct minimisation, moves the atoms, and does some of its sums in a faster order.", "structures": "Relaxed in ωB97X-D3(BJ) and def2-TZVP (def2-SVP on C and H past 12 atoms), with core potentials beyond Kr, and with diffuse s and p functions for an anion. Differences of its forces gave the harmonic vibrations. Hirshfeld's charges and spins rest on spherical, spin-restricted Hartree–Fock atoms in their ground configurations, with fractional fillings.", "search": "A neutral's shapes, conformers and spins were searched with the learned potential OrbMol-v2, and then with DFT. Each ion was relaxed in its likely spins, first in def2-SVP, from the neutral's structure, from forms that the potential proposed and, with up to 8 atoms, from stretched and bent ones. NMe2⁺ also started with a hydrogen moved on to the radical's N, O or S. An ion is given in the lowest form that any start reached, even if its bonds changed. Other isomers weren't searched for, and may lie lower.", "energies": "Differences of single points on those structures, with all electrons and scalar relativity (X2C), in x2c-TZVPPall with diffuse s, p and d functions (on H, x2c-TZVPall with a diffuse s). Each electronic state is the lowest found in ωB97X-D3(BJ), and the other methods start from it. Open shells are unrestricted, and so is a singlet where that was found to lower it. The main method is ωB97M-V, whose VV10 term is added after convergence, and B2GP-PLYP is a double hybrid. Each species has the spin that is lowest in ωB97M-V, unless all three other functionals put another lower. PBE0, and r²SCAN more so, tend to spread a hole or an extra electron too widely, which makes such ions too stable. An anion counts only if it holds its electron, in ωB97M-V and at its own structure, since the energy of one that doesn't depends on the basis.", "shared_terms": "Every method's value includes the same spin–orbit shift, from two-component X2C with Boettger's screening, in a split-valence basis, with 30% exact and 70% non-collinear Slater exchange, whose spin part is scaled where a transition metal's spin would otherwise change. In tests that scaling itself lowered a state by up to 0.14 eV (2% of an ionisation energy), and which states had it isn't recorded. The shift can also miss much of a degenerate level's lowering, which matters most in small radicals of heavy metals. Adiabatic values and thresholds are for 0 K, with the same unscaled zero-point energies. Vertical ones have none. An affinity is positive where the anion lies below the neutral.", "neutrals_whose_search_was_refined_in_PBE0-D3(BJ)_in_dft": ["Hf(NMe2)", "EtCp", "NMe2"]}, "checks_against_measurements": ["On 24 measured vertical ionisation energies of transition metals' compounds (d⁰ and d¹⁰ halides and oxides, metallocenes and two carbonyls), ωB97M-V is off by a mean of 0.22 eV (2.3%), which passes the limit of 5% that was set beforehand, as do its trends. It had no case like this one, so this counts as unchecked.", "On 23 measured adiabatic ionisation energies of transition metals' compounds (small oxides, carbonyls, Cp compounds and three monofluorides), ωB97M-V is off by a mean of 0.22 eV (2.9%), which passes the limit of 5% that was set beforehand, as do its trends. It had no case like this one, so this counts as unchecked.", "On 36 measured adiabatic electron affinities of transition metals' compounds (mostly oxides and carbonyls, with only two halides), ωB97M-V is off by a mean of 0.20 eV (9.8%), which passes the limit of 12% that was set beforehand, as do its trends. It had no case like this one, so this counts as unchecked.", "On 14 measured vertical detachment energies (two thirds of them of metal halides' closed-shell anions), ωB97M-V is off by a mean of 0.13 eV (2.7%), but that is too few to judge. It gave no value for 1 more. Its mean signed error is -2.0%, and its largest is 0.22 eV. Its differences between related molecules are 17% off, and 5 of the 5 that are clearly not zero have the right sign. The other methods' mean errors are PBE0-D3(BJ) 11.1% on 14, r²SCAN-D4 15.0% on 14, B2GP-PLYP-D3(BJ) 5.4% on 14, CCSD(T) 1.2% on 14.", "On 16 measured thresholds of dissociative ionisation (of halomethanes, three hydrides and three carbonyls), ωB97M-V is off by a mean of 0.25 eV (2.1%), which passes the limit of 3% that was set beforehand, as do its trends. It had no case like this one, so this counts as unchecked.", "Vertical affinities and the other thresholds have no check of their own."], "check_of_the_search": "120 of these molecules, of up to 25 atoms, were drawn at random and calculated again from other starts, with twice the search. Of 63 main-group ones, 59 kept their ionisation energies and adiabatic affinity within 0.05 eV (about 0.5% of an ionisation energy), and in 1 a value changed by over 0.2 eV or only one search found the ion. Of 57 with a transition metal, 54 kept their ionisation energies and adiabatic affinity within 0.05 eV (about 0.5% of an ionisation energy), and in none a value changed by over 0.2 eV or only one search found the ion.", "check_in_a_second_code": "Psi4 1.11 repeated ωB97M-V's single points for 56 small molecules drawn at random, from its own first guess and with no search for the electronic state. Of 99 adiabatic ionisation energies and affinities, 88 agree within 0.02 eV (about 0.2% of an ionisation energy, or 1% of an affinity), and 9 differ by over 0.1 eV. In 8 of those Psi4's total energies are the higher, as they would be if it stopped in a higher state. The median difference is 0.3 meV. ", "doubts": ["Some of these results are doubtful; see the notes after them."], "ionisation": {"vertical_ionisation_energy": {"eV": {"ωB97M-V": 5.99, "PBE0-D3(BJ)": 5.88, "r²SCAN-D4": 5.99, "B2GP-PLYP-D3(BJ)": 5.81}, "agreement": "They agree on its sign, and span 0.18 eV (3% of ωB97M-V's).", "of_which_eV": {"spin–orbit": 0.08}}, "adiabatic_ionisation_energy": {"the_ion_is": "rearranged", "eV": {"ωB97M-V": 5.19, "PBE0-D3(BJ)": 5.0, "r²SCAN-D4": 4.92, "B2GP-PLYP-D3(BJ)": 5.02}, "agreement": "They agree on its sign, and span 0.27 eV (5% of ωB97M-V's).", "of_which_eV": {"zero-point": 0.05, "spin–orbit": 0.03}}, "the_ion's_relaxation_from_the_neutral's_structure_in_ωB97M-V_eV": -0.8, "the_orbital_that_is_emptied_in_ωB97M-V": {"percent_on": {"Hf 6s": 49, "Hf 5d": 44}, "rms_radius_Å": 1.9, "note": "One of the two states is a broken-symmetry singlet, which can make this orbital too local.", "without_that_electron_it_is_a": "doublet"}, "notes": ["Hf(EtCp)(NMe2)⁺ has 2 new Hf–C contacts at a bonding distance (2.61, 2.67 Å) and 1 new Hf–H contact at a bonding distance (2.32 Å).", "A spectrum is unlikely to show the adiabatic value, since that form is so unlike the neutral, and a barrier may lie between them.", "In the search's def2-SVP, the lowest form with the neutral's bonds is a doublet 0.5 eV higher, which may not be a minimum."]}, "attachment": {"vertical_electron_affinity": {"eV": {"ωB97M-V": 0.18, "PBE0-D3(BJ)": 0.26, "r²SCAN-D4": 0.32, "B2GP-PLYP-D3(BJ)": 0.2}, "agreement": "They agree on its sign, and span 0.14 eV (78% of ωB97M-V's).", "of_which_eV": {"spin–orbit": 0.02}}, "adiabatic_electron_affinity": {"eV": {"ωB97M-V": 0.24, "PBE0-D3(BJ)": 0.31, "r²SCAN-D4": 0.37, "B2GP-PLYP-D3(BJ)": 0.33}, "agreement": "They agree on its sign, and span 0.13 eV (54% of ωB97M-V's).", "of_which_eV": {"zero-point": 0.07, "spin–orbit": -0.05}}, "anion's_vertical_detachment_energy": {"eV": {"ωB97M-V": 0.29, "PBE0-D3(BJ)": 0.33, "r²SCAN-D4": 0.36, "B2GP-PLYP-D3(BJ)": 0.36}, "agreement": "They agree on its sign, and span 0.07 eV (24% of ωB97M-V's).", "of_which_eV": {"spin–orbit": -0.02}}, "the_ion's_relaxation_from_the_neutral's_structure_in_ωB97M-V_eV": -0.06, "the_extra_electron's_orbital_in_the_relaxed_anion_in_ωB97M-V": {"percent_on": {"Hf 5d": 76, "C 2p": 13, "Hf 6s": 6}, "rms_radius_Å": 1.9, "note": "One of the two states is a broken-symmetry singlet, which can make this orbital too local.", "without_that_electron_it_is_a": "singlet"}}, "breaking": {"a_threshold_is": "The least energy that an electron has to bring, for two parts at rest in their lowest forms. An ion can appear later than that, since no barrier or rate of breaking is calculated, and attachment happens only at the molecule's resonances, which aren't calculated either. A negative threshold means that the step gives out energy. To break a bond into neutrals or an ion pair, an electron usually has to excite the molecule first, which can take several eV more than the energy given. Only the breaks that are listed were calculated, and another, such as one within a ligand or the loss of H2 or HX, may need less.", "breaks": [{"parts": [{"species": "Hf(NMe2)", "name": "(dimethylamido)hafnium", "spins": {"Hf(NMe2)": "doublet", "Hf(NMe2)⁺": "singlet"}, "in_ωB97M-V_eV": {"adiabatic ionisation energy": 5.9}, "notes": ["The lowest form found of Hf(NMe2)⁻ doesn't hold its electron in ωB97M-V."]}, {"species": "EtCp", "name": "ethylcyclopentadienyl radical", "spins": {"EtCp": "doublet", "EtCp⁺": "triplet", "EtCp⁻": "singlet"}, "in_ωB97M-V_eV": {"adiabatic ionisation energy": 7.92, "adiabatic electron affinity": 1.67}}], "thresholds": [{"bond dissociation energy at 0 K": "Hf(EtCp)(NMe2) → Hf(NMe2) + EtCp", "eV": {"ωB97M-V": 4.16, "PBE0-D3(BJ)": 4.12, "r²SCAN-D4": 4.1, "B2GP-PLYP-D3(BJ)": 4.23}, "agreement": "They agree on its sign, and span 0.13 eV (3% of ωB97M-V's).", "of_which_eV": {"zero-point": -0.11, "spin–orbit": -0.07}}, {"dissociative ionisation": "e⁻ + Hf(EtCp)(NMe2) → Hf(NMe2)⁺ + EtCp + 2 e⁻", "eV": {"ωB97M-V": 10.05, "PBE0-D3(BJ)": 10.02, "r²SCAN-D4": 9.98, "B2GP-PLYP-D3(BJ)": 10.04}, "agreement": "They agree on its sign, and span 0.07 eV (1% of ωB97M-V's).", "of_which_eV": {"zero-point": -0.09, "spin–orbit": 0.04}, "dissociation_energy_of_Hf(EtCp)(NMe2)⁺_into_these_in_ωB97M-V_eV": 4.86}, {"dissociative ionisation": "e⁻ + Hf(EtCp)(NMe2) → Hf(NMe2) + EtCp⁺ + 2 e⁻", "eV": {"ωB97M-V": 12.08, "PBE0-D3(BJ)": 11.93, "r²SCAN-D4": 11.86, "B2GP-PLYP-D3(BJ)": 12.04}, "agreement": "They agree on its sign, and span 0.22 eV (2% of ωB97M-V's).", "of_which_eV": {"zero-point": -0.08, "spin–orbit": -0.07}, "dissociation_energy_of_Hf(EtCp)(NMe2)⁺_into_these_in_ωB97M-V_eV": 6.89}, {"dissociative attachment": "e⁻ + Hf(EtCp)(NMe2) → Hf(NMe2) + EtCp⁻", "eV": {"ωB97M-V": 2.49, "PBE0-D3(BJ)": 2.5, "r²SCAN-D4": 2.52, "B2GP-PLYP-D3(BJ)": 2.5}, "agreement": "They agree on its sign, and span 0.03 eV (1% of ωB97M-V's).", "of_which_eV": {"zero-point": -0.13, "spin–orbit": -0.07}, "dissociation_energy_of_Hf(EtCp)(NMe2)⁻_into_these_in_ωB97M-V_eV": 2.73}, {"ion pair": "e⁻ + Hf(EtCp)(NMe2) → Hf(NMe2)⁺ + EtCp⁻ + e⁻", "eV": {"ωB97M-V": 8.39, "PBE0-D3(BJ)": 8.4, "r²SCAN-D4": 8.4, "B2GP-PLYP-D3(BJ)": 8.3}, "agreement": "They agree on its sign, and span 0.10 eV (1% of ωB97M-V's).", "of_which_eV": {"zero-point": -0.11, "spin–orbit": 0.04}}]}, {"parts": [{"species": "Hf(EtCp)", "name": "(ethylcyclopentadienyl)hafnium", "spins": {"Hf(EtCp)": "doublet", "Hf(EtCp)⁺": "singlet", "Hf(EtCp)⁻": "triplet"}, "in_ωB97M-V_eV": {"adiabatic ionisation energy": 5.83, "adiabatic electron affinity": 0.22}}, {"species": "NMe2", "name": "dimethylaminyl radical", "spins": {"NMe2": "doublet", "NMe2⁺": "singlet", "NMe2⁻": "singlet"}, "in_ωB97M-V_eV": {"adiabatic ionisation energy, to NMe2⁺ (rearranged)": 5.76, "adiabatic electron affinity": 0.47}, "notes": ["NMe2⁺ has 1 stretched or broken C–H bond (1.97 Å) and 1 new N–H contact at a bonding distance (1.02 Å).", "In the search's def2-SVP, the lowest form with the neutral's bonds is a triplet 3.2 eV higher, which may not be a minimum."]}], "thresholds": [{"bond dissociation energy at 0 K": "Hf(EtCp)(NMe2) → Hf(EtCp) + NMe2", "eV": {"ωB97M-V": 3.87, "PBE0-D3(BJ)": 3.77, "r²SCAN-D4": 3.74, "B2GP-PLYP-D3(BJ)": 3.98}, "agreement": "They agree on its sign, and span 0.24 eV (6% of ωB97M-V's).", "of_which_eV": {"zero-point": -0.1, "spin–orbit": -0.04}}, {"dissociative ionisation": "e⁻ + Hf(EtCp)(NMe2) → Hf(EtCp)⁺ + NMe2 + 2 e⁻", "eV": {"ωB97M-V": 9.7, "PBE0-D3(BJ)": 9.52, "r²SCAN-D4": 9.49, "B2GP-PLYP-D3(BJ)": 9.77}, "agreement": "They agree on its sign, and span 0.28 eV (3% of ωB97M-V's).", "of_which_eV": {"zero-point": -0.09, "spin–orbit": 0.02}, "dissociation_energy_of_Hf(EtCp)(NMe2)⁺_into_these_in_ωB97M-V_eV": 4.5}, {"dissociative ionisation": "e⁻ + Hf(EtCp)(NMe2) → Hf(EtCp) + NMe2⁺ (rearranged) + 2 e⁻", "eV": {"ωB97M-V": 9.62, "PBE0-D3(BJ)": 9.66, "r²SCAN-D4": 9.73, "B2GP-PLYP-D3(BJ)": 9.71}, "agreement": "They agree on its sign, and span 0.11 eV (1% of ωB97M-V's).", "of_which_eV": {"zero-point": 0.05, "spin–orbit": -0.04}, "dissociation_energy_of_Hf(EtCp)(NMe2)⁺_into_these_in_ωB97M-V_eV": 4.43}, {"dissociative attachment": "e⁻ + Hf(EtCp)(NMe2) → Hf(EtCp)⁻ + NMe2", "eV": {"ωB97M-V": 3.64, "PBE0-D3(BJ)": 3.29, "r²SCAN-D4": 3.21, "B2GP-PLYP-D3(BJ)": 3.69}, "agreement": "They agree on its sign, and span 0.48 eV (13% of ωB97M-V's).", "of_which_eV": {"zero-point": -0.17, "spin–orbit": 0.02}, "dissociation_energy_of_Hf(EtCp)(NMe2)⁻_into_these_in_ωB97M-V_eV": 3.89}, {"dissociative attachment": "e⁻ + Hf(EtCp)(NMe2) → Hf(EtCp) + NMe2⁻", "eV": {"ωB97M-V": 3.4, "PBE0-D3(BJ)": 3.37, "r²SCAN-D4": 3.34, "B2GP-PLYP-D3(BJ)": 3.52}, "agreement": "They agree on its sign, and span 0.18 eV (5% of ωB97M-V's).", "of_which_eV": {"zero-point": -0.18, "spin–orbit": -0.04}, "dissociation_energy_of_Hf(EtCp)(NMe2)⁻_into_these_in_ωB97M-V_eV": 3.65}, {"ion pair": "e⁻ + Hf(EtCp)(NMe2) → Hf(EtCp)⁺ + NMe2⁻ + e⁻", "eV": {"ωB97M-V": 9.23, "PBE0-D3(BJ)": 9.13, "r²SCAN-D4": 9.09, "B2GP-PLYP-D3(BJ)": 9.3}, "agreement": "They agree on its sign, and span 0.21 eV (2% of ωB97M-V's).", "of_which_eV": {"zero-point": -0.16, "spin–orbit": 0.02}}]}], "notes": ["In ωB97M-V the lowest dissociative ionisation here is e⁻ + Hf(EtCp)(NMe2) → Hf(EtCp) + NMe2⁺ (rearranged) + 2 e⁻, at 9.62 eV. Another is lower in PBE0-D3(BJ) and r²SCAN-D4.", "Of the thresholds given, the lowest whose ion keeps its own bonds is e⁻ + Hf(EtCp)(NMe2) → Hf(EtCp)⁺ + NMe2 + 2 e⁻, at 9.70 eV.", "In ωB97M-V the lowest dissociative attachment here is e⁻ + Hf(EtCp)(NMe2) → Hf(NMe2) + EtCp⁻, at 2.49 eV. It's the lowest in the other methods too."]}, "structures": [{"species": "Hf(EtCp)(NMe2)", "spin": "singlet", "⟨S²⟩_in_ωB97M-V": 0.3, "spins_relaxed": ["singlet", "triplet"], "electronic_energies_of_other_low_spins_over_this_one_eV": {"triplet": {"ωB97M-V": 0.31, "PBE0-D3(BJ)": 0.06, "r²SCAN-D4": -0.01, "B2GP-PLYP-D3(BJ)": 0.16}}, "starts_relaxed": {"by the learned potential": 82, "by DFT": 7}, "in_ωB97X-D3(BJ)": {"parts": [{"part": "Hf", "count": 1, "Hirshfeld_charge_e": 0.33, "Hirshfeld_spin": 0.01}, {"part": "EtCp", "count": 1, "distances_Å": {"Hf–C": [2.505, 2.517, 2.545, 2.546, 2.567]}, "Hirshfeld_charge_e": -0.11, "Hirshfeld_spin": 0.0}, {"part": "NMe2", "count": 1, "distances_Å": {"Hf–N": 2.04}, "Hirshfeld_charge_e": -0.21, "Hirshfeld_spin": -0.01}], "angles_degrees": {"EtCp–Hf–N": [171]}, "zero_point_energy_eV": 6.053, "atoms_Å": "Hf 0.000 0.000 0.000; C 0.770 -0.853 -2.225; C 0.488 -2.006 -1.440; C 1.468 -3.061 -0.983; C 2.907 -2.568 -0.843; C -0.915 -2.033 -1.227; C -1.493 -0.915 -1.877; C -0.454 -0.186 -2.498; H 1.754 -0.549 -2.583; H 1.119 -3.478 -0.025; H 1.438 -3.896 -1.706; H 2.974 -1.731 -0.128; H 3.310 -2.218 -1.806; H 3.565 -3.374 -0.482; H -1.452 -2.794 -0.660; H -2.553 -0.659 -1.889; H -0.570 0.726 -3.083; C 1.792 0.745 2.481; N 0.567 0.924 1.728; C -0.306 1.903 2.357; H 2.446 0.002 1.995; H 1.590 0.389 3.511; H 2.364 1.691 2.562; H 0.179 2.897 2.426; H -1.238 2.032 1.781; H -0.592 1.595 3.382"}}, {"species": "Hf(EtCp)(NMe2)⁺", "spin": "doublet", "⟨S²⟩_in_ωB97M-V": 0.75, "starts_relaxed": {"by the learned potential": 26, "by DFT": 3}, "in_ωB97X-D3(BJ)": {"parts": [{"part": "Hf", "count": 1, "Hirshfeld_charge_e": 0.58, "Hirshfeld_spin": 0.8}, {"part": "EtCp", "count": 1, "distances_Å": {"Hf–C": [2.363, 2.392, 2.392, 2.454, 2.454]}, "Hirshfeld_charge_e": 0.36, "Hirshfeld_spin": 0.18}, {"part": "NMe2", "count": 1, "distances_Å": {"Hf–N": 1.974}, "Hirshfeld_charge_e": 0.05, "Hirshfeld_spin": 0.02}], "angles_degrees": {"EtCp–Hf–N": [117]}, "zero_point_energy_eV": 6.098, "atoms_Å": "Hf 0.000 0.000 0.000; C 1.186 -0.734 -1.943; C -0.212 -0.786 -2.218; C -1.072 -2.021 -2.060; C -1.406 -2.193 -0.566; C -0.708 0.551 -2.217; C 0.389 1.422 -1.962; C 1.550 0.635 -1.793; H 1.866 -1.586 -1.886; H -2.004 -1.927 -2.636; H -0.547 -2.915 -2.424; H -2.002 -1.331 -0.169; H -0.486 -2.359 0.052; H -2.033 -3.069 -0.349; H -1.738 0.858 -2.409; H 0.338 2.510 -1.903; H 2.552 1.008 -1.581; C 1.544 2.561 1.371; N 0.748 1.359 1.221; C 0.207 0.832 2.466; H 1.907 2.884 0.386; H 2.417 2.383 2.022; H 0.949 3.381 1.808; H -0.495 1.522 2.966; H -0.403 -0.104 2.281; H 0.986 0.514 3.182"}}, {"species": "Hf(EtCp)(NMe2)⁻", "spin": "doublet", "⟨S²⟩_in_ωB97M-V": 0.76, "spins_relaxed": ["doublet", "quartet"], "electronic_energies_of_other_low_spins_over_this_one_eV": {"quartet": {"ωB97M-V": 0.6, "PBE0-D3(BJ)": 0.23, "r²SCAN-D4": 0.17, "B2GP-PLYP-D3(BJ)": 0.49}}, "starts_relaxed": {"by the learned potential": 52, "by DFT": 6}, "in_ωB97X-D3(BJ)": {"parts": [{"part": "Hf", "count": 1, "Hirshfeld_charge_e": 0.07, "Hirshfeld_spin": 0.78}, {"part": "EtCp", "count": 1, "distances_Å": {"Hf–C": [2.469, 2.507, 2.52, 2.59, 2.619]}, "Hirshfeld_charge_e": -0.6, "Hirshfeld_spin": 0.22}, {"part": "NMe2", "count": 1, "distances_Å": {"Hf–N": 2.093}, "Hirshfeld_charge_e": -0.47, "Hirshfeld_spin": 0.0}], "angles_degrees": {"EtCp–Hf–N": [173]}, "zero_point_energy_eV": 5.981, "atoms_Å": "Hf 0.000 0.000 0.000; C 0.908 -0.894 -2.255; C 0.251 -1.999 -1.673; C 0.868 -3.307 -1.242; C 2.390 -3.352 -1.357; C -1.121 -1.661 -1.528; C -1.319 -0.346 -2.058; C -0.051 0.131 -2.504; H 1.975 -0.827 -2.463; H 0.575 -3.500 -0.195; H 0.428 -4.125 -1.843; H 2.842 -2.550 -0.750; H 2.718 -3.215 -2.401; H 2.786 -4.318 -1.002; H -1.892 -2.322 -1.132; H -2.274 0.170 -2.157; H 0.152 1.091 -2.977; C 1.215 1.784 2.272; N 0.057 1.065 1.802; C -1.042 1.184 2.726; H 2.048 1.690 1.555; H 1.580 1.402 3.253; H 1.010 2.872 2.404; H -1.352 2.245 2.877; H -1.923 0.633 2.354; H -0.796 0.773 3.732"}}], "notes_on_the_results": {"doubts": ["In ωB97M-V, Hf(EtCp)(NMe2) is a mixture of spins (⟨S²⟩ is 0.30, against 0.00 for a pure singlet), and no energy is corrected for that.", "In the reference determinant of B2GP-PLYP-D3(BJ), Hf(EtCp)(NMe2)⁻ is a mixture of spins (⟨S²⟩ is 0.93, against 0.75 for a pure doublet), which makes B2GP-PLYP-D3(BJ) less sure.", "The methods disagree on the spin of EtCp⁺: the singlet is lower in ωB97M-V, by up to 0.08 eV. The relaxed EtCp⁺ is taken as the triplet in every method.", "In the reference determinant of B2GP-PLYP-D3(BJ), Hf(EtCp) is a mixture of spins (⟨S²⟩ is 1.13, against 0.75 for a pure doublet), which makes B2GP-PLYP-D3(BJ) less sure.", "The methods disagree on the spin of Hf(EtCp)⁺: the triplet is lower in PBE0-D3(BJ) and r²SCAN-D4, by up to 0.08 eV. The relaxed Hf(EtCp)⁺ is taken as the singlet in every method.", "In ωB97M-V, Hf(EtCp)⁺ is a mixture of spins (⟨S²⟩ is 0.59, against 0.00 for a pure singlet), and no energy is corrected for that.", "The singlet of Hf(EtCp)⁻ lies too close to its triplet to be sure of its spin.", "In the reference determinant of B2GP-PLYP-D3(BJ), Hf(EtCp)⁻ is a mixture of spins (⟨S²⟩ is 2.37, against 2.00 for a pure triplet), which makes B2GP-PLYP-D3(BJ) less sure.", "In the reference determinant of B2GP-PLYP-D3(BJ), Hf(EtCp)(NMe2)⁻ at the neutral's structure is a mixture of spins (⟨S²⟩ is 1.08, against 0.75 for a pure doublet), which makes B2GP-PLYP-D3(BJ) less sure.", "In ωB97M-V, Hf(EtCp)(NMe2) at the anion's structure is a mixture of spins (⟨S²⟩ is 0.40, against 0.00 for a pure singlet), and no energy is corrected for that."]}, "run_times": ["search over shapes, conformers and spins, with the learned potential OrbMol-v2, 2 runs (17 to 26 atoms): 101 to 305 s each on 4 vCPUs (AMD EPYC).", "ωB97X-D3(BJ) relaxations of a neutral species, with its vibrations, and its single points in four functionals and with spin–orbit coupling, and its ions at that structure, its Hartree–Fock orbitals and its dipole in small fields, in PySCF (26 atoms): 4,055 s on 16 vCPUs (AMD EPYC).", "search over the ions' shapes, conformers and spins, with the learned potential OrbMol-v2, 5 runs (9 to 26 atoms): 39 to 331 s each on 4 vCPUs (AMD EPYC).", "ωB97X-D3(BJ) relaxations of a cation, with its vibrations, and its single points in four functionals and with spin–orbit coupling, in PySCF (26 atoms): 2,826 s on 16 vCPUs (AMD EPYC).", "ωB97X-D3(BJ) relaxations of an anion, with its vibrations, and its single points in four functionals and with spin–orbit coupling, in PySCF (26 atoms): 4,848 s on 16 vCPUs (Intel Xeon).", "ωB97X-D3(BJ) relaxations of a neutral species, with its vibrations, and its single points in four functionals and with spin–orbit coupling, and its ions at that structure, its Hartree–Fock orbitals and its dipole in small fields, in PySCF, 2 runs (9 to 10 atoms): 333 to 1,559 s each on 4 vCPUs (AMD EPYC).", "ωB97X-D3(BJ) relaxations of a cation, with its vibrations, and its single points in four functionals and with spin–orbit coupling, in PySCF, 2 runs (9 to 10 atoms): 185 to 953 s each on 4 vCPUs (AMD EPYC, Intel Xeon).", "ωB97X-D3(BJ) relaxations of an anion, in PySCF (10 atoms): 1,849 s on 4 vCPUs (AMD EPYC).", "ωB97X-D3(BJ) relaxations of a neutral species, with its vibrations, and its single points in four functionals and with spin–orbit coupling, and its ions at that structure, its Hartree–Fock orbitals and its dipole in small fields, in PySCF, 2 runs (16 to 17 atoms): 939 to 2,899 s each on 8 vCPUs (AMD EPYC).", "ωB97X-D3(BJ) relaxations of a cation, with its vibrations, and its single points in four functionals and with spin–orbit coupling, in PySCF, 2 runs (16 to 17 atoms): 622 to 1,614 s each on 8 vCPUs (AMD EPYC).", "ωB97X-D3(BJ) relaxations of an anion, with its vibrations, and its single points in four functionals and with spin–orbit coupling, in PySCF, 2 runs (16 to 17 atoms): 391 to 1,902 s each on 8 vCPUs (AMD EPYC, Intel Xeon).", "ωB97X-D3(BJ) relaxations of an anion, with its vibrations, and its single points in four functionals and with spin–orbit coupling, in PySCF (9 atoms): 236 s on 4 vCPUs (AMD EPYC).", "a repeat of two charges' ωB97M-V single points, for the orbital between them, in PySCF, 3 runs (26 atoms): 323 to 510 s each on 16 vCPUs (AMD EPYC)."]}